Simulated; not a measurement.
{"formula": "SrLa3Fe", "space_group": "Pm-3m", "property": "magnetic ground state among collinear orders", "method": {"name": "r²SCAN", "program": "dft", "known_error": "On metals of V to Ni other than oxides and halides in our tests, it told rightly whether a magnet has a net moment or is an antiferromagnet in 82 of 96, made strong magnets' net moments 14% too large on average, and gave moments to 13 of 22 that have no magnetic order. Its competing phases and elements may have used any of our builds. Put on one zero, their energies agreed within 0.13 meV per atom in nine of ten, but about one magnetic run in fifty ended in another state."}, "notes": ["The moments are spins alone, and a site's is that within a sphere whose radius is about 0.4 of its atom's shortest bond.", "r²SCAN puts the magnetic metals Cr, Fe and Co too low in energy beside many of their compounds, so one that has been made can seem unstable, most of all where that element is among its competing phases.", "Plain r²SCAN's moments in the antiferromagnetic metals that we tested were about right where the measured ones are large, but 1 to 2 μB too high where those are about 2 μB or less. Plain r²SCAN also gives moments, small or large, to many metals that have no magnetic order."], "caution": "Some of these results are doubtful; see the notes after them.", "structure": {"cell": {"a": 5.684}, "sites": [["Sr", "1a", 0, 0, 0], ["La", "3c", 0, 0.5, 0.5], ["Fe", "1b", 0.5, 0.5, 0.5]], "relaxed_in": "r²SCAN", "starting_structure": "a calculated one from the Alexandria database"}, "values": {"magnetic_order": "antiferromagnetic", "kind_of_order_is_decided_in_this_method": true, "net_moment_μB_per_formula_unit": 0.0, "site_moments_μB": {"Fe": [1.77, -1.77]}, "list_of_orders": [{"order": "the ground state's order (spins opposed in all of the Fe–Fe pairs at 5.62 Å)", "energy_meV_per_magnetic_atom": -189}, {"order": "spins opposed in 2/3 of the Fe–Fe pairs at 5.62 Å", "energy_meV_per_magnetic_atom": -69}, {"order": "spins opposed in 1/3 of the Fe–Fe pairs at 5.62 Å (1.1 μB on Fe)", "energy_meV_per_magnetic_atom": -12.6}, {"order": "parallel spins on Fe (0.8 μB on Fe)", "energy_meV_per_magnetic_atom": 0}]}, "ground_state": {"method": "r²SCAN", "program": "dft", "energy_above_hull_meV_per_atom": 181}, "notes_on_the_results": {"notes": ["By their coarse meshes of k-points, the list's energies can be several meV off.", "Spins are opposed in all of the Fe–Fe pairs at 5.68 Å and in none at 8.04 Å. The spins form alternating (111) layers, 3.3 Å apart.", "This is the lowest state found from nine collinear starts. The list's distances and energies, per Fe, are from rougher runs with fewer k-points, on the structure relaxed from parallel spins. With the two compared states relaxed and with the full k-points, this state lies 207 meV per Fe below the state whose large Fe spins are parallel. The list leaves out the state without moments, which lies at +6.6."]}}